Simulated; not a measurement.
{"material": "amorphous Fe₅₅B₃₂W₁₃", "nominal_atomic_percent": {"B": 32.0, "Fe": 55.0, "W": 13.0}, "how_its_cells_were_made": "The learned potential PET-OMat-S 1.0 cooled 4 melts of about 100 atoms (starting temperature 3400 to 3700 K) at 92 to 100 K/ps, with its pressure corrected to DFT's, to 45% of their starting temperature, and then to 300 K in a few ps. VASP, in r²SCAN at one k-point, with collinear spin from a ferromagnetic start, then relaxed each glass's atoms and volume at 0 K. So fast a quench leaves more disorder than a real glass has, and the composition may really crystallise or unmix.", "cell": "Number 2 of 3. One cell's values scatter about the glass's.", "atoms_in_the_cell": {"B": 32, "Fe": 55, "W": 13}, "structure": {"method": "A learned potential's quench, relaxed in r²SCAN by VASP.", "cubic_cell_side_angstrom": 10.099, "positions_angstrom": {"B": [[10.06, 4.31, 4.2], [3.08, 2.04, 0.28], [5.1, 8.1, 1.06], [5.65, 3.15, 0.93], [2.96, 5.19, 8.46], [0.4, 6.38, 1.96], [9.95, 1.91, 7.95], [1.59, 2.24, 1.15], [3.19, 6.53, 3.95], [4.56, 8.7, 7.79], [7.1, 1.42, 3.3], [4.16, 4.39, 0.62], [4.9, 5.06, 6.12], [5.58, 1.68, 2.46], [7.17, 4.05, 0.89], [7.82, 9.39, 8.28], [8.79, 1.33, 9.42], [6.15, 4.27, 5.06], [7.06, 0.58, 9.47], [5.17, 8.93, 4.19], [3.34, 8.03, 6.67], [3.81, 4.11, 7.15], [5.74, 1.41, 6.32], [4.31, 9.52, 1.6], [6.71, 6.66, 8.74], [3.56, 1.01, 9.07], [8.9, 5.7, 7.09], [9.52, 0.89, 4.81], [0.53, 7.77, 8.79], [0.13, 5.17, 0.52], [2.03, 9.51, 3.2], [2.98, 1.43, 4.95]], "Fe": [[5.54, 5.1, 1.88], [4.97, 7.25, 2.95], [9.91, 9.81, 8.38], [1.03, 6.47, 3.93], [2.69, 7.32, 8.49], [0.54, 8.73, 1.99], [5.37, 0.59, 8.19], [8.25, 4.59, 5.14], [6.59, 3.47, 3.08], [10.02, 0.94, 1.06], [4.2, 3.06, 9.01], [8.43, 9.34, 0.4], [2.71, 9.75, 7.78], [2.19, 3.52, 4.84], [4.91, 7.11, 5.37], [6.6, 0.21, 4.91], [1.55, 1.46, 9.16], [6.88, 5.89, 6.73], [3.01, 5.46, 2.21], [7.07, 8.11, 4.43], [4.21, 6.47, 0.2], [0.4, 9.04, 4.39], [8.25, 5.2, 9.36], [4.38, 4.82, 4.09], [5.06, 1.11, 0.5], [4.89, 2.36, 4.61], [8.73, 0.03, 3.11], [1.75, 6.7, 0.39], [3.86, 9.02, 9.78], [6.52, 8.44, 6.87], [9.9, 2.77, 5.64], [4.83, 6.58, 7.8], [2.19, 4.06, 0.05], [8.69, 7.59, 2.77], [8.58, 7.52, 8.18], [3.6, 1.92, 6.87], [8.91, 6.95, 5.35], [8.72, 9.27, 6.04], [8.98, 2.54, 3.3], [5.83, 4.84, 9.44], [0.41, 5.17, 5.95], [2.89, 8.39, 4.67], [6.18, 8.65, 9.34], [3.97, 0.34, 3.41], [6.98, 2.69, 9.32], [7.41, 2.4, 5.15], [1.43, 9.15, 9.92], [8.81, 3.7, 7.54], [7.62, 1.71, 1.28], [9.48, 7.14, 0.37], [2.88, 7.97, 2.12], [4.4, 9.89, 5.93], [9.81, 3.17, 9.91], [6.8, 5.91, 3.85], [2.54, 0.38, 1.39]], "W": [[6.38, 9.54, 2.25], [2.73, 5.87, 6.19], [7.9, 1.23, 7.26], [1.63, 3.43, 7.53], [6.96, 6.89, 0.9], [6.0, 3.42, 7.13], [0.61, 5.63, 8.44], [8.63, 5.04, 2.24], [1.17, 0.81, 6.28], [3.65, 2.87, 2.25], [1.0, 4.02, 2.34], [0.96, 8.0, 6.62], [1.26, 1.43, 3.44]]}}, "density": {"method": "The volume that VASP's r²SCAN gave after the learned potential's quench.", "known_error": "Against 31 measured amorphous metals it was 3% high on average, and its root-mean-square error in a change was 9%.", "g_per_cm3": 9.36}}